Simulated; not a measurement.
{"formula": "ScV2Pd9", "space_group": "P4/mmm", "property": "plasma frequency and Fermi velocity", "method": {"name": "r²SCAN", "program": "The DFT code and BoltzTraP2 26.3.1", "known_error": "In our tests on 28 metals, its plasma frequencies missed the measured ones by 13% in the median and were mostly too high, most of all in the magnets Fe and FeSn, at 1.7 and 2.6 times the measured."}, "notes": ["BoltzTraP2 interpolated the bands from 7560 irreducible k-points. The sums over the Fermi surface are at 300 K, without spin–orbit coupling. The plasma frequency is Drude's, unscreened. All electrons are taken to have one mean free path λ, which isn't calculated. Correlations that make electrons heavier are left out.", "These are the figures of the magnetic order that is given, and can change much with that order.", "The remaining notes are on the crystal's structure and ground state.", "r²SCAN can give a metal moments that are too large, or that the real one lacks, and can choose the wrong order."], "values": {"plasma_frequency_eV": 3.28, "rms_fermi_velocity_1e5_m_per_s": 3.71, "resistivity_times_mean_free_path_1e-16_ohm_m2": 18.4, "lowest_plasma_frequency_eV": 1.7, "highest_plasma_frequency_eV": 3.83, "resistivity_times_mean_free_path_along_best_axis_1e-16_ohm_m2": 13.6, "resistivity_times_mean_free_path_along_worst_axis_1e-16_ohm_m2": 64.3}, "structure": {"cell": {"a": 3.897, "c": 11.811}, "sites": [["Sc", "1a", 0, 0, 0], ["V", "2g", 0, 0, 0.3332], ["Pd", "1c", 0.5, 0.5, 0], ["Pd", "2e", 0, 0.5, 0.5], ["Pd", "2h", 0.5, 0.5, 0.3364], ["Pd", "4i", 0, 0.5, 0.1736]], "relaxed_in": "r²SCAN", "starting_structure": "a calculated one from the Alexandria database"}, "ground_state": {"method": "r²SCAN", "program": "dft", "energy_above_hull_meV_per_atom": 2, "magnetic_order": "antiferromagnetic"}, "notes_on_the_results": {"notes": ["The plasma frequency is 3.83 eV in the ab plane and 1.70 along c, with a root mean square of 3.28. On their own k-mesh, these sums have 0.45 states per eV and atom at the Fermi level.", "The resistivity times λ is 13.6 × 10⁻¹⁶ Ω m² in the ab plane and 64.3 along c, with a harmonic mean of 18.4."]}, "run_times": {"this_property": ["r²SCAN single point with band energies, 130 runs (24 atoms, 243 k-points, spin-polarised): from 48 s (bands at 30 k-points) to 6.0 min (bands at 204 k-points) on 16 vCPUs, summing to 4.3 h.", "BoltzTraP2, band interpolation and Boltzmann transport, 6 runs (24 atoms, 34 bands): from 5 s (30 irreducible k-points) to 72 s (2,669 irreducible k-points) on 4 vCPUs (AMD EPYC), summing to 1.9 min.", "BoltzTraP2, band interpolation and Boltzmann transport (24 atoms, 34 bands, 7,560 irreducible k-points): 5.4 min on 32 vCPUs (AMD EPYC).", "Together these used 71 vCPU-hours."]}}